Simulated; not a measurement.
{"formula": "Cu8Ge2Si", "space_group": "Immm", "property": "optical response and colour of a metal", "method": {"name": "r²SCAN", "program": "dft", "known_error": "In our tests on 21 metals, its reflectance near 633 nm missed the measured one by 4 percentage points in the median, but by 19 to 28 in copper, TiN and AuAl₂, and in an earlier test by 38 in VN."}, "notes": ["The spectrum is that of independent particles, without local fields or spin–orbit coupling. The free electrons' damping isn't calculated, but taken as 0.1 eV. The transitions between bands are smeared by 0.1 eV, and their lifetimes, which would smooth peaks and dips, are left out.", "A reflectance is a flat surface's at normal incidence, and the colour is that of its mirror reflection in daylight. They and ε are means over polarisations. The film is free-standing and has that mean ε, and the sunlight is AM1.5G. The sphere is far smaller than the wavelength, and a value for a range is a mean over photon energy. The dip is the lowest clear local minimum from 390 to 750 nm, and its place is only rough.", "r²SCAN puts the filled d bands of Cu too high, so any transitions from them begin too low, in a true metal by some tenths of an eV.", "The lowest plasmon is taken as the first energy at which ε₁ rises through zero with an ε₂ under 2, or under 5 if that zero is sharp. The strongest peak of energy loss can lie far higher. Over 8 eV ε₁ often grazes zero, so the plasmon can be many eV wide, and another zero could have counted. Its energy hasn't been tested against measurement."], "structure": {"cell": {"a": 3.955, "b": 6.05, "c": 11.648}, "sites": [["Cu", "4g", 0, 0.2631, 0], ["Cu", "4i", 0, 0, 0.1694], ["Cu", "8l", 0, 0.2301, 0.3537], ["Ge", "4j", 0.5, 0, 0.3218], ["Si", "2b", 0, 0.5, 0.5]], "relaxed_in": "r²SCAN", "starting_structure": "a calculated one from the Alexandria database"}, "values": {"unscreened_plasma_energy_of_free_electrons_eV": 6.01, "least_unscreened_plasma_energy_over_polarisations_eV": 5.44, "polarisation_of_plasmon_and_onset": "along a", "lowest_plasmon_eV": 16.59, "interband_onset_eV": null, "reflectance_percent": {"450 nm": 46, "550 nm": 45, "633 nm": 54, "650 nm": 61}, "permittivity_at_633_nm": {"ε1": -4.5, "ε2": 8.1}, "dip_in_reflectance": {"wavelength_nm": 570, "reflectance_percent": 44}, "interband_ε2": {"0.5 eV": 74, "0.75 eV": 56, "1 eV": 42, "1.25 eV": 24, "1.5 eV": 14, "2 eV": 8.0, "3 eV": 15, "5 eV": 7.3}, "plasmonic_quality_−ε1/ε2_at_633_nm": 0.56, "colour_CIELAB": {"L*": 73, "a*": 4, "b*": 0, "C*": 4}, "sunlight_absorbed_by_an_opaque_piece_percent": 33, "daylight_through_a_10_nm_film_percent": 37, "width_of_hyperbolic_range_eV": 0.0, "absorption_of_a_small_sphere_in_water_um2_per_um3": {"400 to 700 nm": 20, "700 to 1350 nm": 3.8}, "mean_interband_ε2_from_800_to_2500_nm": 40}, "ground_state": {"method": "r²SCAN", "program": "dft", "energy_above_hull_meV_per_atom": 63, "magnetic_order": "none"}, "notes_on_the_results": {"notes": ["The free electrons' plasma energy is 6.01 eV (6.7 along a, 5.8 along b and 5.4 along c). The plasmon is given for light polarised along a, where the crystal conducts best. That polarisation's ε₁ first rises through zero at 2.10 eV, but with an ε₂ of 8.6 that is too damped to count as a plasmon. The lowest zero that is sharp, or has little loss, is the plasmon at 16.59 eV.", "Up to 8 eV, the mean ε₂ of the transitions between bands has a local peak of 15 at 3.0 eV. For light polarised along a, the ε₂ of the transitions between bands is already over 1 at 0.3 eV, the lowest energy that is looked at, so no onset is given. A clear window, in which it stays under 1 just above the plasmon, is looked for only where the plasmon lies under 5 eV.", "At 633 nm, depending on the polarisation, it reflects 49% along a, 54% along b and 58% along c, a contrast of 9 points.", "Between 0.5 and 5 eV, a small sphere of it in water absorbs with its most prominent peak at 1.96 eV, where its cross-section for each volume is 26 μm² per μm³ and ε is −3.3 + 7.0i for the polarisation that absorbs most. By 5 eV that cross-section has risen further, to 71. The sphere's plasmon needs ε₁ near −3.5 and a small ε₂.", "From 2.10 eV to 3.59 eV, ε₁ is negative for one polarisation and positive for another. But to count as hyperbolic it has to be larger in size than ε₂ in both, and no such range is 0.05 eV wide. Within that stretch it comes nearest at 2.48 eV, where ε is 3.5 + 10i along a, −3.0 + 15i along b and −0.88 + 13i along c."]}, "run_times": {"this_property": ["r²SCAN single point with independent-particle optics (11 atoms, 432 k-points, 139 bands, k·p interpolation between the k-points): 2.1 min on 4 vCPUs (AMD EPYC)."]}}